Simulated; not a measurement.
{"formula": "SrPdF4", "space_group": "I4/mcm", "property": "Bader charges", "method": {"name": "r²SCAN, with Bader's analysis of the density", "program": "our DFT code", "known_error": "In our tests on over 100 crystals, our DFT code's and VASP's mean charges of an element differed by 0.01 e in the median, and by about 0.3 e at most, in perchlorates, where our DFT code's match a calculation with all the electrons."}, "notes": ["A Bader charge is not an oxidation state: in a salt it's usually smaller, and in an alloy it also counts how the atoms share the space.", "Our own script averages the atoms' charges, and gives any maximum of the density on a bond between two like atoms of a non-metal or metalloid to those atoms.", "The remaining notes are on the crystal's structure and ground state.", "In our tests on compounds of Rh, Ir, Pd, Pt or Au with oxygen or a halogen, the gap in r²SCAN was typically 30 to 50% narrower than HSE06's, which may itself be too wide."], "structure": {"cell": {"a": 5.827, "c": 10.678}, "sites": [["Sr", "4a", 0, 0, 0.25], ["Pd", "4d", 0, 0.5, 0], ["F", "16l", 0.1698, 0.6698, 0.1319]], "relaxed_in": "r²SCAN", "starting_structure": "a calculated one from the Materials Project"}, "values": {"mean_charges_e": {"Sr": 1.74, "Pd": 1.15, "F": -0.72}, "mean_basin_volumes_Å3": {"Sr": 16.3, "Pd": 17.4, "F": 14.0}}, "ground_state": {"method": "r²SCAN", "program": "our DFT code", "energy_above_hull_meV_per_atom": 0, "magnetic_order": "none"}, "run_times": {"this_property": ["Our DFT code, r²SCAN single point with Bader charges (12 atoms, 200 k-points): 5 s on 4 vCPUs (AMD EPYC)."]}}